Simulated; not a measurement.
{"formula": "LaSe2F", "space_group": "Pm", "property": "Bader charges", "method": {"name": "r²SCAN+rVV10, with Bader's analysis of the density", "program": "our DFT code", "known_error": "In our tests on over 100 crystals, our DFT code's and VASP's mean charges of an element differed by 0.01 e in the median, and by about 0.3 e at most, in perchlorates, where our DFT code's match a calculation with all the electrons."}, "notes": ["Sites are numbered by element in the order of the structure's list, and are given only where an element's atoms differ by 0.05 e or more.", "A Bader charge is not an oxidation state: in a salt it's usually smaller, and in an alloy it also counts how the atoms share the space.", "Our own script averages the atoms' charges, and gives any maximum of the density on a bond between two like atoms of a non-metal or metalloid to those atoms."], "caution": "The crystal's structure or ground state is in some doubt; see the notes after the results.", "values": {"mean_charges_e": {"La": 2.02, "Se": -0.61, "F": -0.81}, "charges_of_unlike_sites_e": {"Se1": -0.6, "Se2": -0.61, "Se3": -0.58, "Se4": -0.64}, "mean_basin_volumes_Å3": {"La": 20.0, "Se": 33.5, "F": 13.3}}, "structure": {"cell": {"a": 6.462, "b": 4.273, "c": 7.392, "beta": 100.64}, "sites": [["La", "1a", 0, 0, 0], ["La", "1b", 0.2775, 0.5, 0.6537], ["Se", "1a", 0.352, 0, 0.3645], ["Se", "1a", 0.9955, 0, 0.4082], ["Se", "1b", 0.6612, 0.5, 1.001], ["Se", "1b", 0.7599, 0.5, 0.7047], ["F", "1a", 0.2635, 0, 0.8008], ["F", "1b", 0.1669, 0.5, 0.9832]], "relaxed_in": "r²SCAN+rVV10", "starting_structure": "a calculated one from the Alexandria database"}, "ground_state": {"method": "r²SCAN+rVV10", "program": "our DFT code", "energy_above_hull_meV_per_atom": 114, "magnetic_order": "none"}, "notes_on_the_results": {"notes": ["The remaining notes are on the crystal's structure and ground state.", "At its size, the gap in r²SCAN+rVV10 is typically 20 to 40% too narrow, by our tests, and can be under half the real one."]}, "run_times": {"this_property": ["Our DFT code, r²SCAN+rVV10 single point with Bader charges (8 atoms, 180 k-points): 38 s on 4 vCPUs (AMD EPYC)."]}}